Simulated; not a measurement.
{"formula": "Rb2BaPuO5", "space_group": "Immm", "property": "relaxed structure and formation energy", "method": {"name": "r²SCAN", "program": "dft", "known_error": "On compounds of Pa to Cm in our tests, with or without rVV10, it missed over 50 measured formation enthalpies by 0.07 to 0.08 eV per atom and 147 volumes by 2.2% on average."}, "notes": ["A learned potential took the relaxation's first steps, and DFT finished it. No distortion of lower symmetry was looked for, except any that an order of spins or orbitals brings, so the crystal may be unstable against one.", "The values with spin–orbit coupling rest on a further run, with no atom moved and the spins started along c. All the others leave it out. With Pa to Cm we haven't tested the coupling's effect on the formation energy against measurement, and it can differ much between functionals and between programs.", "The hull is built from a list of measured and predicted phases of these elements, in the same method. Most of those were relaxed by a learned potential and then loosely by DFT, which in a few left the potential's cell as it was.", "In our tests the cohesive energies of Th to Cm missed by up to 1 eV per atom.", "The density takes Pu's mass number as 244.", "A label such as O1 counts that element's sites, in the structure's order.", "The formation energy is relative to bcc Rb, bcc Ba, distorted δ-Pu (not its usual form, antiferromagnetic in r²SCAN, unlike the real metal) and O₂ molecules.", "Our list of phases has no other structure of this formula, so none was compared.", "A partly filled 5f shell has several states in r²SCAN, and a calculation can end in one that is up to 0.1 eV per atom above the lowest, with another gap and another ranking of the magnetic orders.", "The moments on plutonium are the spins alone, without the orbital moment, which opposes the spin and is usually as large or larger. The real moments on plutonium, and their order, may be quite different, or they may vanish.", "Plutonium has no stable isotope, so this crystal is radioactive.", "Its gap is called direct or indirect in the zone of the magnetic cell, which is twice as large as the crystal's primitive cell and folds its bands. r²SCAN puts the filled 5f levels of plutonium too high and the empty ones too low, so the real gap may be much wider than r²SCAN's, as it was by 1.5 to 2 eV in our tests of three dioxides.", "r²SCAN can choose the wrong magnetic order, or give one to a crystal that really has none."], "structure": {"cell": {"a": 4.278, "b": 6.071, "c": 13.32}, "sites": [["Rb", "4i", 0, 0, 0.2805], ["Ba", "2b", 0, 0.5, 0.5], ["Pu", "2d", 0.5, 0, 0.5], ["O", "2c", 0.5, 0.5, 0], ["O", "8l", 0, 0.2585, 0.104]], "relaxed_in": "r²SCAN", "before_relaxation": {"source": "a calculated one from the Alexandria database", "space_group": "Immm", "cell": {"a": 4.268, "b": 6.165, "c": 13.545}, "sites": [["Rb", "4i", 0, 0, 0.28], ["Ba", "2b", 0, 0.5, 0.5], ["Pu", "2d", 0.5, 0, 0.5], ["O", "2c", 0.5, 0.5, 0], ["O", "8l", 0, 0.2614, 0.1044]]}}, "values": {"formation_energy_eV_per_atom": -2.537, "energy_above_hull_meV_per_atom": 17, "cohesive_energy_eV_per_atom": 4.87, "band_gap_eV": 0.89, "gap_is_direct": false, "least_direct_gap_eV": 0.95, "density_g_per_cm3": 6.07, "volume_Å3_per_atom": 19.22, "magnetic_order": "antiferromagnetic", "kind_of_order_is_decided_in_this_method": true, "net_moment_μB_per_formula_unit": 0.0, "formation_energy_with_spin_orbit_eV_per_atom": -2.596, "band_gap_with_spin_orbit_eV": 0.81, "dimensions_of_bonding": 3, "is_polar": false, "nearest_neighbours_Å": {"Pu–O": 2.02, "Rb–O": 2.83, "Ba–O": 2.99}, "neighbours": {"Rb": "7 O (2 at 2.83, 1 at 2.92 and 4 at 3.02 Å)", "Ba": "10 O (8 at 2.99 and 2 at 3.04 Å)", "Pu": "6 O (4 at 2.02 and 2 at 2.14 Å) [PuO₆ octahedron, angles 87 to 93°]", "O1": "2 Pu at 2.14 Å (180° apart), 2 Rb at 2.92 Å and 2 Ba at 3.04 Å", "O2": "1 Pu at 2.02 Å, 3 Rb (1 at 2.83 and 2 at 3.02 Å) and 2 Ba at 2.99 Å"}, "shortest_distances_of_other_pairs_Å": {"Rb–Pu": 3.62, "Ba–Pu": 3.71, "Rb–Rb": 3.8}, "lowest_mixture_of_other_formulas": [{"formula": "Rb5PuO6", "space_group": "C2/m", "share_of_atoms": 0.333, "formation_energy_eV_per_atom": -2.052, "structure_is_from": "Alexandria"}, {"formula": "Ba3PuO6", "space_group": "P2_1/c", "share_of_atoms": 0.278, "formation_energy_eV_per_atom": -3.014, "structure_is_by_analogy": true}, {"formula": "Rb2PuO4", "space_group": "I4/mmm", "share_of_atoms": 0.194, "formation_energy_eV_per_atom": -2.46, "structure_is_from": "the Materials Project"}, {"formula": "RbBaPuO4", "space_group": "I4mm", "share_of_atoms": 0.194, "formation_energy_eV_per_atom": -2.852, "structure_is_from": "Alexandria"}], "energy_above_that_mixture_meV_per_atom": 17}, "notes_on_the_results": {"notes": ["Through its 10 O, Ba shares faces with 2 Ba and 4 Pu, and corners with 2 Ba. Through its 6 O, Pu shares faces with 4 Ba, and corners with 2 Pu (Pu–O–Pu 180°). That count leaves out Rb.", "The relaxed crystal is itself among the listed phases, one from Alexandria."]}, "run_times": {"relaxation_and_ground_state": ["The learned potential PET-OMat, first guess at the structure, which DFT may not use (9 atoms): 8 s on 4 vCPUs (AMD EPYC).", "r²SCAN single point, 8 runs: from 7 s (9 atoms, 120 k-points, light settings) to 83 s (18 atoms, 60 k-points, spin-polarised, light settings) on 4 vCPUs (Intel Xeon), summing to 5.6 min.", "r²SCAN single point, 9 runs (spin-polarised): from 10 s (18 atoms, 64 k-points, light settings) to 76 s (18 atoms, 60 k-points, light settings) on 16 vCPUs (Intel Xeon), summing to 3.9 min.", "r²SCAN relaxation (9 atoms, 240 k-points, spin-polarised, 6 steps): 52 s on 16 vCPUs (Intel Xeon).", "r²SCAN single point with band energies, 3 runs (18 atoms, spin-polarised): from 22 s (36 k-points, bands at 12 k-points) to 67 s (120 k-points, bands at 130 k-points) on 16 vCPUs (Intel Xeon), summing to 2.0 min.", "r²SCAN+SOC single point with band energies (18 atoms, 36 k-points, bands at 12 k-points): 2.0 min on 16 vCPUs (Intel Xeon).", "Together these used 2.7 vCPU-hours."]}}